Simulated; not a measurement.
{"formula": "La2GaAl7", "space_group": "P-4m2", "property": "plasma frequency and Fermi velocity", "method": {"name": "r²SCAN", "program": "The DFT code and BoltzTraP2 26.3.1", "known_error": "In our tests on 28 metals, its plasma frequencies missed the measured ones by 13% in the median and were mostly too high, most of all in the magnets Fe and FeSn, at 1.7 and 2.6 times the measured."}, "notes": ["BoltzTraP2 interpolated the bands from 637 irreducible k-points. The sums over the Fermi surface are at 300 K, without spin–orbit coupling. The plasma frequency is Drude's, unscreened. All electrons are taken to have one mean free path λ, which isn't calculated. Correlations that make electrons heavier are left out."], "values": {"plasma_frequency_eV": 4.5, "rms_fermi_velocity_1e5_m_per_s": 5.98, "resistivity_times_mean_free_path_1e-16_ohm_m2": 16.2, "lowest_plasma_frequency_eV": 4.45, "highest_plasma_frequency_eV": 4.6, "resistivity_times_mean_free_path_along_best_axis_1e-16_ohm_m2": 14.6, "resistivity_times_mean_free_path_along_worst_axis_1e-16_ohm_m2": 17.1}, "structure": {"cell": {"a": 4.404, "c": 10.918}, "sites": [["La", "2g", 0, 0.5, 0.2486], ["Ga", "1a", 0, 0, 0], ["Al", "1b", 0.5, 0.5, 0], ["Al", "1c", 0.5, 0.5, 0.5], ["Al", "1d", 0, 0, 0.5], ["Al", "2g", 0, 0.5, 0.6346], ["Al", "2g", 0, 0.5, 0.8694]], "relaxed_in": "r²SCAN", "starting_structure": "a calculated one from the Alexandria database"}, "ground_state": {"method": "r²SCAN", "program": "dft", "energy_above_hull_meV_per_atom": 33, "magnetic_order": "none"}, "notes_on_the_results": {"notes": ["The plasma frequency is 4.45 eV in the ab plane and 4.60 along c, with a root mean square of 4.50. On their own k-mesh, these sums have 0.46 states per eV and atom at the Fermi level.", "The resistivity times λ is 17.1 × 10⁻¹⁶ Ω m² in the ab plane and 14.6 along c, with a harmonic mean of 16.2.", "The remaining notes are on the crystal's structure and ground state.", "Another structure of this formula, one built by analogy with a form of La₂CuAl₇, in space group P4mm, lies 30 meV per atom below the crystal."]}, "run_times": {"this_property": ["r²SCAN single point with band energies (10 atoms, 200 k-points, bands at 50 k-points): 23 s on 4 vCPUs (Intel Xeon).", "r²SCAN single point with band energies, 6 runs (10 atoms, 200 k-points): from 10 s (bands at 105 k-points) to 54 s (bands at 320 k-points) on 16 vCPUs, summing to 2.2 min.", "BoltzTraP2, band interpolation and Boltzmann transport, 4 runs (10 atoms): from 4 s (7 bands, 50 irreducible k-points) to 9 s (8 bands, 637 irreducible k-points) on 4 vCPUs (AMD EPYC), summing to 23 s.", "Together these used 38 vCPU-minutes."]}}